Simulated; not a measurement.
{"material": "amorphous SiO₂/largely crystalline HfO₂ with an oxide layer of 75% Gd and 25% V", "family": "dipole layers between amorphous silica and largely crystalline hafnia", "design": {"dopant": "V", "codopant": "Gd", "share": 75}, "added_cations_1e14_per_cm2": {"Gd": 5.44, "V": 1.81}, "method": "Learned potentials made this structure. NEP89 quenched the two films, and PET-MAD relaxed them, and then, with every mass set to 25 u, melted the middle of the stack at 5000 K, held it at 3200 K for 4.5 ps, cooled it to 1400 K in 9 ps and then to 100 K, and relaxed it. r²SCAN in VASP at 420 eV (PAW, Γ point, dipole correction) then relaxed it for up to 12 steps, towards 0.12 eV/Å. Atoms tagged 0 stayed where the potentials put them, and those tagged 2 moved as one body. A threshold shift is the vacuum step of a blank, which is the same stack with a layer of HfO₂, less this stack's. The learned potential is poor for open 4f shells, so it melted Y in place of Gd, and only the DFT relaxation tells the two apart. There Gd is trivalent, with its 4f electrons held in the core, so their levels are left out of the gap. Our DFT code has no PAW file of Eu, Gd or Yb with 4f in the core, so VASP calculated these cells. The undoped ones are our DFT code's.", "check_against_measurements": "This method missed its check: for six elements, differences between mean shifts were 0.32 V off, where 0.25 was allowed and predicting no change gives 0.44. That supports a large change's direction, and not its size. The other quantities are unchecked. Measured with Gd alone, in other stacks: about −0.35 V from a cap of unknown dose, though +0.11 V without the gate's silicon overlayer (Caraveo-Frescas et al., Applied Physics Letters, 2012). No measured shift was compared for V.", "limits": "There is no silicon channel, gate metal or fixed charge, and the layer was put at the interface by hand. The potentials have no explicit long-range electrostatics. PET-MAD's energies favour large dipoles more than r²SCAN's do, so it probably exaggerates differences between layers. The slab's free faces can set its gap. The melt's height is fixed by an assumed volume for each oxide, which the added thickness mostly repeats.", "note": "This is one small glass. Its step scatters from glass to glass by 0.6 to 1.2 V, depending on the layer, so only the mean of many is a prediction. A state's shares are of its weight inside VASP's PAW spheres, and another division would give other shares.", "zero_of_the_shifts": "The blank only adds HfO₂ to HfO₂, which should shift nothing, yet its vacuum step lies 0.26 ± 0.05 V from that of the stack with no layer, for an unknown cause. So the zero of these shifts is unsure by about that much, and those from the blank were mostly more negative than the measured ones.", "threshold_shift_of_all_cells_V": {"mean": -0.349, "standard_error": 0.066, "cells": 128, "mean_from_the_stack_with_no_layer": -0.084}, "r2SCAN": {"vacuum_step_hafnia_less_silica_eV": -1.156, "slab_gap_eV": 2.569, "highest_filled_state_shares": {"O": 0.94, "Si": 0.0, "Hf": 0.06, "Gd": 0.0, "V": 0.0}, "lowest_empty_state_shares": {"O": 0.18, "Si": 0.0, "Hf": 0.02, "Gd": 0.02, "V": 0.78}, "threshold_shift_V": -0.772, "largest_force_left_eV_per_angstrom": 0.657, "dopants": {"Gd": {"effective_coordination_number": 5.35, "oxygen_bond_angstrom": 2.292, "share_of_its_oxygens_on_Si": 0.27, "share_of_its_oxygens_on_Hf": 0.62}, "V": {"effective_coordination_number": 3.86, "oxygen_bond_angstrom": 1.719, "share_of_its_oxygens_on_Si": 0.25, "share_of_its_oxygens_on_Hf": 0.25}}, "Si_O_Si_bridges": 42, "oxygens_on_one_Si": 12, "O_O_bonds": 0}, "structure_from_the_learned_potentials": {"cell_angstrom": [10.5, 10.5, 29.0], "elements": "O O O O Si O O Si Si Si O O Si O O O O Si Si O O O O O Si Si O Si O O O O O Si Si Si O Si Si Si Si O O O O O O Si O O O O O O O O O O Si Si Si O O Si O O Si O O O Si O O O O O Hf O O Hf O O O O Hf O O O O O O O Hf O Hf O Hf O O Hf O O Hf Hf Hf Hf O Hf Hf O O Hf O O Hf O O O O O O Hf Hf O Hf O O O O O Hf Hf Hf O O Hf O Hf O O Hf O O O O O O O Gd O Gd O O O O O Gd Gd V Gd V Gd O O O O", "tags": "1011010000011000100100010110010101111111100011011001010111101110100100012111122221221221111122111222111211122112121221212111211212122222122112221111111111111111111111", "positions_angstrom": [[1.207, 8.855, 12.347], [8.428, 9.501, 7.178], [1.205, 2.72, 9.399], [1.458, 5.066, 15.924], [6.46, 1.243, 5.701], [7.623, 7.293, 11.926], [7.334, 5.438, 5.418], [0.918, 10.482, 6.215], [5.293, 10.36, 7.946], [8.407, 6.592, 5.876], [3.147, 2.494, 5.784], [1.647, 7.356, 14.527], [6.92, 8.214, 10.851], [2.041, 4.934, 5.754], [6.105, 4.55, 7.668], [6.341, 0.931, 7.294], [5.11, 10.47, 9.533], [0.314, 2.493, 8.028], [7.405, 8.448, 7.873], [2.083, 9.731, 10.003], [0.814, 1.424, 6.938], [8.409, 8.034, 5.046], [5.873, 8.886, 7.484], [4.596, 5.276, 9.893], [0.693, 5.272, 6.622], [6.131, 0.421, 10.701], [4.343, 5.02, 17.242], [3.574, 0.929, 5.829], [9.287, 2.164, 8.421], [5.308, 2.919, 9.675], [3.861, 0.274, 7.305], [6.551, 9.642, 11.583], [2.281, 0.068, 5.317], [0.778, 9.333, 9.084], [1.001, 8.82, 13.928], [0.609, 6.251, 15.246], [3.29, 7.579, 11.372], [1.604, 6.58, 9.291], [9.03, 1.087, 9.652], [1.677, 3.657, 10.673], [2.574, 9.098, 11.456], [7.872, 6.982, 7.369], [10.147, 10.115, 5.267], [5.003, 0.852, 5.031], [9.893, 5.839, 14.336], [0.569, 7.795, 9.636], [0.218, 3.897, 7.287], [5.384, 3.936, 13.992], [3.468, 10.126, 12.268], [9.927, 5.966, 5.851], [1.153, 6.205, 7.85], [5.578, 7.579, 10.216], [7.592, 0.254, 5.041], [3.117, 7.121, 8.969], [3.555, 4.084, 7.795], [5.375, 1.501, 11.705], [1.853, 9.905, 14.813], [5.412, 3.99, 12.341], [4.78, 2.972, 11.224], [6.264, 4.364, 6.036], [4.173, 6.857, 10.163], [10.013, 10.31, 9.436], [1.618, 5.255, 10.27], [4.898, 4.13, 8.708], [8.955, 2.407, 13.745], [6.743, 2.852, 5.586], [3.355, 4.049, 6.169], [3.163, 3.138, 11.175], [0.94, 9.397, 7.419], [4.732, 4.597, 5.481], [8.635, 9.6, 5.568], [7.717, 8.542, 9.464], [4.573, 9.487, 22.153], [6.456, 5.024, 14.636], [0.692, 8.669, 19.421], [3.631, 7.646, 20.304], [0.69, 6.783, 18.466], [7.342, 0.74, 23.913], [2.044, 9.485, 21.947], [0.802, 2.487, 23.536], [7.341, 7.743, 23.925], [10.384, 3.729, 18.602], [7.341, 4.236, 23.919], [4.898, 4.241, 23.962], [3.009, 3.872, 16.167], [4.898, 7.735, 23.964], [4.577, 2.489, 22.148], [8.118, 7.906, 20.393], [1.856, 5.256, 18.874], [5.04, 7.477, 16.465], [2.637, 7.531, 18.042], [7.664, 10.095, 15.503], [6.047, 2.488, 23.542], [9.82, 9.486, 22.156], [6.226, 5.87, 16.693], [5.279, 9.337, 18.63], [7.218, 2.388, 19.833], [4.9, 0.74, 23.964], [7.293, 5.996, 21.964], [6.045, 9.487, 23.545], [9.926, 2.559, 16.203], [10.267, 10.02, 17.015], [6.093, 9.285, 16.667], [0.796, 5.988, 23.538], [4.604, 1.228, 18.55], [2.72, 9.252, 19.479], [5.966, 0.806, 20.115], [3.459, 7.737, 22.433], [6.041, 5.988, 23.545], [7.513, 7.454, 16.256], [8.508, 0.565, 20.278], [8.706, 7.739, 22.446], [6.06, 6.165, 18.781], [7.291, 9.489, 21.96], [3.808, 5.869, 19.145], [4.576, 5.989, 22.145], [10.154, 4.241, 23.966], [8.212, 4.141, 20.312], [2.095, 7.74, 23.911], [2.914, 10.156, 17.617], [9.822, 5.991, 22.152], [9.881, 10.201, 18.995], [6.89, 9.532, 19.874], [5.649, 2.921, 18.832], [3.462, 4.238, 22.43], [9.47, 1.656, 11.115], [3.958, 4.415, 14.525], [2.048, 2.49, 21.947], [5.835, 0.86, 16.984], [2.095, 4.234, 23.904], [9.056, 8.748, 16.059], [3.464, 0.738, 22.43], [8.71, 4.24, 22.445], [10.155, 0.739, 23.965], [9.824, 2.491, 22.152], [0.8, 9.485, 23.537], [0.102, 7.192, 16.539], [8.712, 0.739, 22.442], [2.095, 0.735, 23.901], [3.609, 4.288, 20.313], [7.744, 6.028, 19.82], [2.046, 5.994, 21.951], [10.153, 7.736, 23.969], [7.297, 2.493, 21.958], [8.572, 4.219, 11.833], [8.252, 2.026, 18.056], [0.747, 3.45, 12.002], [5.731, 2.415, 14.477], [3.108, 8.41, 16.098], [7.902, 4.498, 17.032], [7.49, 1.719, 15.686], [7.446, 0.919, 9.882], [3.306, 0.616, 20.139], [9.351, 6.291, 18.78], [2.933, 2.518, 17.841], [2.701, 2.085, 15.244], [1.774, 3.03, 19.676], [3.982, 0.743, 13.986], [9.22, 3.385, 17.487], [1.404, 1.006, 16.668], [9.542, 2.93, 12.278], [8.09, 5.776, 13.251], [4.706, 9.702, 15.258], [9.942, 8.8, 14.308], [0.692, 1.107, 18.937], [7.987, 9.444, 18.153]]}, "structure_after_r2SCAN": {"cell_angstrom": [10.5, 10.5, 29.0], "elements": "O O O O Si O O Si Si Si O O Si O O O O Si Si O O O O O Si Si O Si O O O O O Si Si Si O Si Si Si Si O O O O O O Si O O O O O O O O O O Si Si Si O O Si O O Si O O O Si O O O O O Hf O O Hf O O O O Hf O O O O O O O Hf O Hf O Hf O O Hf O O Hf Hf Hf Hf O Hf Hf O O Hf O O Hf O O O O O O Hf Hf O Hf O O O O O Hf Hf Hf O O Hf O Hf O O Hf O O O O O O O Gd O Gd O O O O O Gd Gd V Gd V Gd O O O O", "tags": "1011010000011000100100010110010101111111100011011001010111101110100100012111122221221221111122111222111211122112121221212111211212122222122112221111111111111111111111", "positions_angstrom": [[1.377, 8.815, 12.274], [8.428, 9.501, 7.178], [1.23, 2.701, 9.374], [1.847, 4.914, 15.958], [6.46, 1.243, 5.701], [7.763, 7.295, 11.893], [7.334, 5.438, 5.418], [0.918, 10.482, 6.215], [5.293, 10.36, 7.946], [8.407, 6.592, 5.876], [3.147, 2.494, 5.784], [1.94, 7.001, 14.238], [7.002, 8.181, 10.836], [2.041, 4.934, 5.754], [6.105, 4.55, 7.668], [6.341, 0.931, 7.294], [5.119, 10.429, 9.531], [0.314, 2.493, 8.028], [7.405, 8.448, 7.873], [2.152, 9.734, 9.926], [0.814, 1.424, 6.938], [8.409, 8.034, 5.046], [5.873, 8.886, 7.484], [4.625, 5.257, 9.888], [0.693, 5.272, 6.622], [6.166, 0.36, 10.682], [5.006, 4.442, 17.124], [3.574, 0.929, 5.829], [9.287, 2.164, 8.421], [5.336, 2.899, 9.636], [3.861, 0.274, 7.305], [6.58, 9.592, 11.581], [2.281, 0.068, 5.317], [0.808, 9.329, 9.075], [1.273, 8.53, 13.837], [0.941, 5.914, 15.028], [3.405, 7.585, 11.316], [1.657, 6.562, 9.277], [9.045, 1.08, 9.635], [1.726, 3.632, 10.637], [2.697, 9.102, 11.35], [7.872, 6.982, 7.369], [10.147, 10.115, 5.267], [5.003, 0.852, 5.031], [10.295, 5.312, 14.15], [0.637, 7.791, 9.646], [0.218, 3.897, 7.287], [5.556, 3.722, 13.951], [3.619, 10.132, 12.12], [9.927, 5.966, 5.851], [1.153, 6.205, 7.85], [5.686, 7.512, 10.171], [7.592, 0.254, 5.041], [3.172, 7.098, 8.929], [3.555, 4.084, 7.795], [5.446, 1.46, 11.659], [2.188, 9.513, 14.77], [5.421, 3.893, 12.323], [4.81, 2.906, 11.187], [6.264, 4.364, 6.036], [4.253, 6.846, 10.11], [10.059, 10.316, 9.456], [1.672, 5.236, 10.246], [4.898, 4.13, 8.708], [8.971, 2.293, 13.663], [6.743, 2.852, 5.586], [3.355, 4.049, 6.169], [3.205, 3.098, 11.103], [0.94, 9.397, 7.419], [4.732, 4.597, 5.481], [8.635, 9.6, 5.568], [7.771, 8.561, 9.449], [5.211, 8.789, 21.936], [6.726, 4.743, 14.513], [1.302, 7.781, 19.142], [4.244, 6.999, 20.105], [1.366, 5.978, 17.983], [7.98, 0.042, 23.696], [2.682, 8.787, 21.73], [1.44, 1.789, 23.318], [7.979, 7.045, 23.708], [11.228, 2.706, 18.023], [7.979, 3.538, 23.702], [5.536, 3.543, 23.745], [3.346, 3.486, 16.351], [5.536, 7.037, 23.747], [5.215, 1.791, 21.931], [8.883, 7.248, 20.124], [2.615, 4.423, 18.376], [5.634, 7.024, 16.32], [3.285, 6.798, 17.849], [8.027, 9.703, 15.416], [6.684, 1.79, 23.325], [10.458, 8.788, 21.939], [6.776, 5.389, 16.53], [5.739, 8.863, 18.473], [7.89, 1.716, 19.665], [5.537, 0.042, 23.747], [7.93, 5.298, 21.747], [6.683, 8.789, 23.328], [10.175, 1.893, 15.806], [10.659, 9.524, 17.023], [6.439, 8.939, 16.483], [1.434, 5.29, 23.321], [5.187, 0.694, 18.512], [3.255, 8.589, 19.258], [6.637, 0.154, 19.951], [4.096, 7.039, 22.216], [6.679, 5.29, 23.328], [8.114, 6.823, 15.796], [9.104, -0.152, 20.068], [9.343, 7.041, 22.229], [6.741, 5.62, 18.645], [7.929, 8.791, 21.743], [4.452, 5.232, 18.992], [5.213, 5.291, 21.928], [10.792, 3.543, 23.749], [8.912, 3.454, 20.1], [2.733, 7.043, 23.694], [3.333, 9.431, 17.409], [10.459, 5.293, 21.935], [10.482, 9.317, 18.97], [7.402, 8.842, 19.695], [6.279, 2.349, 18.831], [4.099, 3.541, 22.213], [9.451, 1.748, 11.054], [4.181, 4.154, 14.673], [2.686, 1.792, 21.73], [6.134, 0.434, 16.788], [2.733, 3.536, 23.687], [9.403, 8.348, 16.013], [4.101, 0.04, 22.213], [9.347, 3.542, 22.228], [10.792, 0.041, 23.748], [10.462, 1.793, 21.935], [1.438, 8.787, 23.32], [0.482, 6.874, 16.332], [9.35, 0.041, 22.225], [2.732, 0.037, 23.684], [4.168, 3.651, 20.134], [8.459, 5.357, 19.611], [2.683, 5.296, 21.734], [10.79, 7.038, 23.752], [7.935, 1.795, 21.741], [8.604, 4.284, 11.9], [8.746, 1.461, 17.813], [0.806, 3.419, 11.962], [5.914, 2.173, 14.36], [3.57, 7.783, 15.836], [8.381, 3.9, 16.747], [7.772, 1.42, 15.431], [7.472, 0.847, 9.854], [3.936, -0.068, 19.994], [10.118, 5.322, 18.567], [3.579, 1.84, 17.819], [2.929, 1.822, 15.286], [2.341, 2.318, 19.573], [4.216, 0.45, 13.997], [9.74, 2.755, 17.164], [1.843, 0.466, 16.715], [9.577, 2.983, 12.258], [8.37, 5.958, 13.379], [5.063, 9.246, 15.07], [10.214, 8.408, 14.216], [1.37, 0.136, 19.094], [8.381, 8.701, 17.944]]}, "run_times": ["melt and quench of 2 cells with the learned potential PET-MAD, 64 runs (166 atoms): 2,123 to 7,068 s each on 4 vCPUs (AMD EPYC, Intel Xeon).", "r²SCAN relaxation in VASP, 128 runs (166 atoms): 1,186 to 7,533 s each on 16 vCPUs (AMD EPYC, Intel Xeon).", "HSE06 single point in VASP, 4 runs (166 atoms): 1,596 to 2,105 s each on 16 vCPUs (AMD EPYC)."]}